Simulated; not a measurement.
{"formula": "Sr2Cu3O4I2", "space_group": "I4/mmm", "property": "relaxed structure and formation energy", "method": {"name": "r²SCAN+U (U = 3 eV on Cu)", "program": "dft", "known_error": "On oxides, oxysalts and halides of mono- and divalent Cu in our tests, each left out of the fit of its elements' energies, it missed measured formation enthalpies by 0.02 eV per atom on average. Its competing phases and elements may have used any of our builds. Put on one zero, their energies agreed within 0.13 meV per atom in nine of ten, but about one magnetic run in fifty ended in another state."}, "notes": ["A learned potential took the relaxation's first steps, and DFT finished it. No distortion of lower symmetry was looked for, except any that an order of spins or orbitals brings, so the crystal may be unstable against one.", "The values with spin–orbit coupling rest on a further run, with no atom moved and the spins started along c. All the others leave it out.", "The hull is built from a list of measured and predicted phases of these elements, in the same method. Most of those were relaxed by a learned potential and then loosely by DFT, which in a few left the potential's cell as it was.", "The energies of the metals with a U, and of O₂, F₂ and Cl₂, each have a shift that is fitted to measured formation enthalpies.", "A label such as Cu1 counts that element's sites, in the structure's order.", "In our tests on ten oxides and oxychlorides of divalent Cu, the gap in r²SCAN with a U missed measured ones by 0.4 eV on average, and was from 1.0 too narrow to 0.4 too wide.", "r²SCAN+U can choose the wrong magnetic order, or give one to a crystal that really has none."], "caution": "Some of these results are doubtful; see the notes after them.", "structure": {"cell": {"a": 5.542, "c": 14.409}, "sites": [["Sr", "4e", 0, 0, 0.3812], ["Cu", "2a", 0, 0, 0], ["Cu", "4c", 0, 0.5, 0], ["O", "8h", 0.25, 0.25, 0], ["I", "4d", 0, 0.5, 0.25]], "relaxed_in": "r²SCAN+U (U = 3 eV on Cu)", "before_relaxation": {"source": "a guess, made by putting other elements into a known structure and scaling its cell", "space_group": "I4/mmm", "cell": {"a": 5.689, "c": 13.791}, "sites": [["Sr", "4e", 0, 0, 0.369], ["Cu", "2a", 0, 0, 0], ["Cu", "4c", 0, 0.5, 0], ["O", "8h", 0.25, 0.25, 0], ["I", "4d", 0, 0.5, 0.25]]}}, "values": {"formation_energy_eV_per_atom": -1.561, "energy_above_hull_meV_per_atom": 12, "band_gap_eV": 0.73, "gap_is_direct": false, "least_direct_gap_eV": 1.21, "density_g_per_cm3": 5.13, "volume_Å3_per_atom": 20.12, "magnetic_order": "ferrimagnetic", "kind_of_order_is_decided_in_this_method": false, "net_moment_μB_per_formula_unit": 1.0, "formation_energy_with_spin_orbit_eV_per_atom": -1.556, "band_gap_with_spin_orbit_eV": 0.73, "dimensions_of_bonding": 3, "is_polar": false, "nearest_neighbours_Å": {"Cu–O": 1.96, "Sr–O": 2.6, "Sr–I": 3.35}, "neighbours": {"Sr": "4 O at 2.60 Å, 4 Cu at 3.26 Å and 4 I at 3.35 Å [distorted SrO₄I₄ square antiprism]", "Cu1": "4 O at 1.96 Å [CuO₄ square]", "Cu2": "4 O at 1.96 Å, 2 Cu at 2.77 Å, 4 Sr at 3.26 Å and 2 I at 3.60 Å", "O": "3 Cu at 1.96 Å and 2 Sr at 2.60 Å", "I": "4 Sr at 3.35 Å and 2 Cu at 3.60 Å"}, "shortest_distances_of_other_pairs_Å": {"Sr–Sr": 3.42}, "lowest_mixture_of_other_formulas": [{"formula": "Sr2CuO2I2", "space_group": "I4/mmm", "share_of_atoms": 0.636, "formation_energy_eV_per_atom": -2.007, "structure_is_from": "the Materials Project"}, {"formula": "CuO", "space_group": "C2/c", "share_of_atoms": 0.364, "formation_energy_eV_per_atom": -0.813, "structure_is_from": "the Materials Project"}], "energy_above_that_mixture_meV_per_atom": 12}, "notes_on_the_results": {"notes": ["Through its 4 O and 4 I, Sr shares faces with 1 Sr and 4 Cu, edges with 4 Sr, and corners with 4 Sr and 8 Cu. Through its 4 O, Cu1 shares edges with 4 Cu, and corners with 8 Sr. Through its 4 O and 2 I, Cu2 shares faces with 4 Sr, edges with 2 Cu, and corners with 4 Sr and 6 Cu (Cu–O/I–Cu 180°).", "The formation energy is relative to fcc Sr (ferromagnetic in r²SCAN, unlike the real metal; the moments lower that metal by about 8 meV per Sr atom), Cu's fitted energy, O₂'s fitted energy and solid I₂.", "Another structure of this formula, one from the Materials Project in space group I4/mmm too but with its atoms arranged differently, lies 473 meV per atom above the crystal.", "The magnetic order is undecided, since most of the net moment is that of Cu spins, alone or in chains or layers, on which the other spins' couplings largely cancel, and no order was obtained that differs only in that these alternate.", "Occupations of the d shells' natural orbitals, out of 1 for each spin, with U = 3 eV on Cu: Cu1, majority 1.00 × 3, 0.99, 0.98 and minority 1.00 × 3, 0.98, 0.36; Cu2, majority 1.00 × 3, 0.98, 0.97 and minority 1.00 × 3, 0.98, 0.41.", "The electrons with a U may settle in several states, and this is the lowest that a search found in this cell.", "The band gap is indirect, from the zone-boundary point k = (0, 0, 1) to the zone-boundary point k = (0.5, 0.5, 0.5). Both edges of the gap belong to the majority spin. The least direct gap within one spin lies at the zone-boundary point k = (0.5, 0.5, 0.5). Here k is in the reciprocal axes of the conventional cell."]}, "run_times": {"relaxation_and_ground_state": ["The learned potential PET-MAD, first guess at the structure, which DFT may not use (11 atoms): 9 s on 4 vCPUs (AMD EPYC).", "r²SCAN+U single point, 11 runs (11 atoms): from 10 s (32 k-points, spin-polarised, light settings) to 31 s (200 k-points, spin-polarised) on 4 vCPUs (Intel Xeon), summing to 3.1 min.", "r²SCAN+U single point, 6 runs (spin-polarised): from 9 s (22 atoms, 72 k-points, light settings) to 51 s (22 atoms, 108 k-points, light settings) on 16 vCPUs (Intel Xeon), summing to 2.6 min.", "r²SCAN+U search for the lowest filling of the orbitals, 2 runs (11 atoms, 16 k-points, spin-polarised, light settings): 15 s to 1.9 min each on 4 vCPUs (Intel Xeon).", "r²SCAN+U relaxation, 2 runs (11 atoms, 200 k-points, spin-polarised, 5 steps): 17 to 19 s each on 16 vCPUs (Intel Xeon).", "r²SCAN+U single point with band energies, 3 runs (11 atoms, 200 k-points, spin-polarised): from 11 s (bands at 27 k-points) to 24 s (bands at 99 k-points) on 16 vCPUs (Intel Xeon), summing to 51 s.", "r²SCAN+U single point with band energies (11 atoms, 75 k-points, bands at 12 k-points, spin-polarised): 24 s on 4 vCPUs (Intel Xeon).", "r²SCAN+U+SOC single point with band energies (11 atoms, 75 k-points, bands at 12 k-points): 26 s on 16 vCPUs (Intel Xeon).", "Together these used 94 vCPU-minutes."]}}